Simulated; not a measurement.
{"formula": "Ca6PtO8", "space_group": "Fm-3m", "property": "Seebeck coefficient against doping and temperature", "of": {"carriers": "holes"}, "method": {"name": "Boltzmann equation at a constant relaxation time, on r²SCAN's bands with spin–orbit coupling", "program": "The DFT code and BoltzTraP2 26.3.1", "known_error": "In our only tests with gaps over 1 eV in r²SCAN, on three oxides and TiCoSb, whose gaps reach 2.2 eV, it fell short of all 14 measured coefficients, typically by a third."}, "notes": ["BoltzTraP2 interpolated the bands from 32 k-points that symmetry leaves distinct, and misses further points near the edges by about 1 meV.", "Each mass is that of one parabolic band with as many holes and the same conductivity or Seebeck coefficient.", "While one sign of carrier conducts, the coefficient depends on how the relaxation time changes with energy, and not on its length. The second set of values has scattering in proportion to the density of states, which in doped crystals missed measurements by more, nearly always falling short, and sometimes had the wrong sign.", "The highest power factor is sought among the dopings of 10¹⁷ to 10²¹ per cm³ that give the coefficient the carriers' own sign, and leave the Fermi level within 0.5 eV of the gap.", "Doping only moves the Fermi level in the static crystal's bands, which is crude at 10²¹ per cm³. Phonon drag and polarons are left out, and whether the crystal can be so doped or so heated isn't calculated.", "The remaining notes are on the crystal's structure and ground state.", "In our tests on compounds of Rh, Ir, Pd, Pt or Au with oxygen or a halogen, the gap in r²SCAN was typically 30 to 50% narrower than HSE06's, which may itself be too wide.", "With spin–orbit coupling a gap in r²SCAN is usually too narrow, so it needn't be nearer the real one than the gap without."], "structure": {"cell": {"a": 9.444}, "sites": [["Ca", "24d", 0, 0.25, 0.25], ["Pt", "4a", 0, 0, 0], ["O", "8c", 0.25, 0.25, 0.25], ["O", "24e", 0.2206, 0, 0]], "relaxed_in": "r²SCAN", "starting_structure": "a guess, made by putting other elements into another crystal's structure, and relaxing or resizing it with learned potentials"}, "values": {"net_doping_per_cm3": [1e+18, 1e+19, 1e+20, 1e+21], "seebeck_coefficient_microvolt_per_K": {"300 K": [733, 534, 337, 144], "600 K": [776, 577, 379, 176], "900 K": [790, 592, 393, 189]}, "seebeck_coefficient_with_scattering_by_density_of_states_microvolt_per_K": {"300 K": [688, 490, 295, 124], "600 K": [772, 574, 376, 183], "900 K": [804, 606, 408, 210]}, "conductivity_over_relaxation_time_1e18_per_ohm_m_s": {"300 K": [0.0064, 0.064, 0.63, 5.6], "600 K": [0.0046, 0.045, 0.45, 4.1], "900 K": [0.0035, 0.035, 0.35, 3.2]}, "fermi_level_below_the_valence_band_top_eV": {"300 K": [-0.16, -0.1, -0.04, 0.03], "600 K": [-0.38, -0.26, -0.14, -0.01], "900 K": [-0.6, -0.43, -0.25, -0.05]}, "conductivity_mass_in_electron_masses": {"300 K": [4.4, 4.4, 4.4, 5.0], "600 K": [6.2, 6.2, 6.3, 6.9], "900 K": [8.1, 8.1, 8.1, 8.9]}, "seebeck_mass_in_electron_masses": {"300 K": [6.4, 6.4, 6.3, 5.8], "600 K": [4.5, 4.4, 4.4, 3.9], "900 K": [3.3, 3.3, 3.3, 2.9]}, "highest_power_factor_over_relaxation_time_1e10_W_per_m_K2_s": {"300 K": 12, "600 K": 13, "900 K": 11}, "doping_at_that_power_factor_per_cm3": {"300 K": 6e+20, "600 K": 8e+20, "900 K": 9e+20}, "seebeck_coefficient_at_that_power_factor_microvolt_per_K": {"300 K": 182, "600 K": 194, "900 K": 200}, "gap_of_these_bands_eV": 2.11}, "ground_state": {"method": "r²SCAN", "program": "dft", "energy_above_hull_meV_per_atom": 0, "magnetic_order": "none"}, "notes_on_the_results": {"notes": ["The bands have a gap of 2.11 eV, against a gap of 2.26 eV without spin–orbit coupling.", "Within 0.3 eV of their top, the valence bands have maxima at X (3 valleys). Valleys with a barrier of under 15 meV between them count as one."]}, "run_times": {"this_property": ["r²SCAN+SOC single point with band energies, 2 runs (15 atoms, 4×4×4 k-mesh): 10 s (bands at 16 k-points) and 14 s (bands at 40 k-points) on 16 vCPUs (AMD EPYC).", "BoltzTraP2, band interpolation and Boltzmann transport (15 atoms, 5 bands, 32 irreducible k-points): 3 s on 4 vCPUs (AMD EPYC).", "BoltzTraP2, band interpolation and search for valleys (15 atoms, 5 bands, 32 irreducible k-points): 2 s on 4 vCPUs (AMD EPYC).", "Together these used 6.7 vCPU-minutes."]}}